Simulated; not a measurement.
{"formula": "YPt2Cu3", "space_group": "P6/mmm", "property": "Bader charges", "method": {"name": "r²SCAN, with Bader's analysis of the density", "program": "our DFT code", "known_error": "In our tests on over 100 crystals, our DFT code's and VASP's mean charges of an element differed by 0.01 e in the median, and by about 0.3 e at most, in perchlorates, where our DFT code's match a calculation with all the electrons."}, "notes": ["A Bader charge is not an oxidation state: in a salt it's usually smaller, and in an alloy it also counts how the atoms share the space.", "Our own script averages the atoms' charges, and gives any maximum of the density on a bond between two like atoms of a non-metal or metalloid to those atoms.", "Electrons between the atoms, as in an electride, count as an atom's unless the density has a maximum there.", "The values leave out spin–orbit coupling."], "structure": {"cell": {"a": 5.095, "c": 4.253}, "sites": [["Y", "1a", 0, 0, 0], ["Pt", "2c", "1/3", "2/3", 0], ["Cu", "3g", 0.5, 0, 0.5]], "relaxed_in": "r²SCAN", "starting_structure": "a calculated one from the Alexandria database"}, "values": {"mean_charges_e": {"Y": 1.84, "Pt": -0.95, "Cu": 0.02}, "mean_basin_volumes_Å3": {"Y": 14.9, "Pt": 19.9, "Cu": 13.6}}, "ground_state": {"method": "r²SCAN", "program": "our DFT code", "energy_above_hull_meV_per_atom": 17, "magnetic_order": "none"}, "run_times": {"this_property": ["Our DFT code, r²SCAN single point with Bader charges (6 atoms, 1,200 k-points): 17 s on 4 vCPUs (AMD EPYC)."]}}